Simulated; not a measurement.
{"formula": "MgZrAu4", "space_group": "C2/m", "property": "orbital make-up of the electronic states", "method": {"name": "r²SCAN, with Löwdin's projections of the states", "program": "our DFT code", "known_error": "In our tests on 61 crystals, our DFT code and VASP agreed within 0.05 eV on a centre and 1 point on a share nine times in ten, but another choice of orbitals often changes a share by 10 to 60% of itself, and typically moves a centre by 0.1 eV, or by 0.3 for an early metal's d and 0.7 for a metal's p."}, "notes": ["Our DFT code projects the states on free atoms' orbitals, made orthogonal by Löwdin's method, and our own script averages over energy, so counts and shares are approximate.", "A shell's centre is the mean energy of the middle 80% of its filled states, over all its element's atoms, and its marks are the means around their 10% and 90% points. Its count includes its share of the bonds, so a formally empty shell has one too.", "Energies are from the Fermi level, and states are counted down to −12 eV, or −17 for Zr 4d. A shell may have gaps between its marks, so its centre is a mean and needn't be a level. Weight in a distant band can pull a mark far out, and the centre too.", "Densities of states are of both spins, and are converged to about 5%, except beside narrow peaks and in dips. Those at the Fermi level are averaged over about 0.1 eV, so beside a steep edge they take in its tail.", "These states are calculated without spin–orbit coupling, which would split Au 5d."], "caution": "Some of these results are doubtful; see the notes after them.", "values": {"filled_shells": {"Zr 4d": {"electrons_per_atom": 3.2, "centre_eV": -2.94, "lower_mark_eV": -6.4, "upper_mark_eV": -0.4}, "Au 5d": {"electrons_per_atom": 9.7, "centre_eV": -4.92, "lower_mark_eV": -6.4, "upper_mark_eV": -3.4}}, "states_at_the_fermi_level_per_eV_per_atom": 0.35, "mean_states_per_eV_per_atom_in_ranges_from_the_fermi_level": {"−1.5 to 0 eV": 0.36, "−0.3 to 0 eV": 0.35, "0 to 0.3 eV": 0.33, "0 to 1.5 eV": 0.39}, "shares_at_the_fermi_level_percent": {"Zr 4d": 39, "Au 5d": 9, "the rest": 52}, "states_at_the_fermi_level_per_eV_per_atom_of_its_element": {"Zr 4d": 0.81, "Au 5d": 0.049}}, "structure": {"cell": {"a": 9.401, "b": 3.543, "c": 7.048, "beta": 111.5}, "sites": [["Mg", "2a", 0, 0, 0], ["Zr", "2c", 0, 0, 0.5], ["Au", "4i", 0.3359, 0, 0.6687], ["Au", "4i", 0.3369, 0, 0.1666]], "relaxed_in": "r²SCAN", "starting_structure": "a calculated one from the Alexandria database"}, "ground_state": {"method": "r²SCAN", "program": "our DFT code", "energy_above_hull_meV_per_atom": 30, "magnetic_order": "none"}, "notes_on_the_results": {"notes": ["Within 1.5 eV of the Fermi level the density of states, per eV and atom and averaged over about 0.1 eV, is highest (0.67) at +1.40 eV. Within 1.5 eV of the Fermi level it is lowest (0.22) at +0.45 eV.", "The rest of the states lies in shells that aren't named, such as most elements' outer s, or in no orbital, as between the atoms. At the Fermi level it is so large that the named shells are a poor description. Most metals' empty p shells aren't projected on, so their neighbours' counts and shares take in part of that weight.", "The remaining notes are on the crystal's structure and ground state.", "The crystal lies 30 meV per atom above another structure of this formula, one built by analogy with a form of MgPdAu₄, in space group Cmmm."]}, "run_times": {"this_property": ["Our DFT code, r²SCAN single point with density of states (6 atoms, 726 k-points, 4,000-point k-mesh for the density of states): 33 s on 16 vCPUs (AMD EPYC)."]}}